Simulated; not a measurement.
{"formula": "Ca2FeNi3As4", "space_group": "P-4m2", "property": "Bader charges", "method": {"name": "r²SCAN, with Bader's analysis of the density", "program": "our DFT code", "known_error": "In our tests on over 100 crystals, our DFT code's and VASP's mean charges of an element differed by 0.01 e in the median, and by about 0.3 e at most, in perchlorates, where our DFT code's match a calculation with all the electrons."}, "notes": ["Sites are numbered by element in the order of the structure's list, and are given only where an element's atoms differ by 0.05 e or more.", "A Bader charge is not an oxidation state: in a salt it's usually smaller, and in an alloy it also counts how the atoms share the space.", "Our own script averages the atoms' charges, and gives any maximum of the density on a bond between two like atoms of a non-metal or metalloid to those atoms.", "Electrons between the atoms, as in an electride, count as an atom's unless the density has a maximum there.", "The remaining notes are on the crystal's structure and ground state.", "r²SCAN puts the magnetic metals Cr, Fe and Co too low in energy beside many of their compounds, so one that has been made can seem unstable, most of all where that element is among its competing phases.", "r²SCAN can give a metal moments that are too large, or that the real one lacks, and can choose the wrong order."], "structure": {"cell": {"a": 4.113, "c": 9.74}, "sites": [["Ca", "2g", 0, 0.5, 0.2554], ["Fe", "1a", 0, 0, 0], ["Ni", "1b", 0.5, 0.5, 0], ["Ni", "2g", 0, 0.5, 0.6199], ["As", "1c", 0.5, 0.5, 0.5], ["As", "1d", 0, 0, 0.5], ["As", "2g", 0, 0.5, 0.8643]], "relaxed_in": "r²SCAN", "starting_structure": "a calculated one from the Alexandria database"}, "values": {"mean_charges_e": {"Ca": 1.41, "Fe": 0.48, "Ni": -0.16, "As": -0.71}, "charges_of_unlike_sites_e": {"Ni1": -0.1, "Ni2": -0.18, "As1": -0.42, "As2": -0.43, "As3": -0.99}, "mean_basin_volumes_Å3": {"Ca": 13.1, "Fe": 13.3, "Ni": 14.0, "As": 20.9}}, "ground_state": {"method": "r²SCAN", "program": "our DFT code", "energy_above_hull_meV_per_atom": 11, "magnetic_order": "antiferromagnetic"}, "run_times": {"this_property": ["Our DFT code, r²SCAN single point with Bader charges (20 atoms, 288 k-points, spin-polarised): 1.7 min on 16 vCPUs (AMD EPYC)."]}}